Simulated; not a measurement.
{"formula": "Sr2TiPt4Ge3", "space_group": "P-4m2", "property": "magnetic moments under pressure", "method": {"name": "r²SCAN, from cells of slightly less and more volume with the shape and atoms relaxed, at 0 K", "program": "dft", "known_error": "In our tests of r²SCAN on three strongly magnetic metals, the net moment's fall with pressure was within 12% of the measured one in two of them, but three times too small in YFe₂, and in 29 crystals whose d ln m/d ln V was 1 or more, another meta-GGA found no magnetic order in half, and typically differed by a factor of two in the rest."}, "notes": ["The values leave out spin–orbit coupling.", "The remaining notes are on the crystal's structure and ground state.", "r²SCAN can give a metal moments that are too large, or that the real one lacks, and can choose the wrong order."], "caution": "The crystal's structure or ground state is in some doubt; see the notes after the results.", "structure": {"cell": {"a": 4.352, "c": 10.422}, "sites": [["Sr", "2g", 0, 0.5, 0.2551], ["Ti", "1a", 0, 0, 0], ["Pt", "1c", 0.5, 0.5, 0.5], ["Pt", "1d", 0, 0, 0.5], ["Pt", "2g", 0, 0.5, 0.8666], ["Ge", "1b", 0.5, 0.5, 0], ["Ge", "2g", 0, 0.5, 0.6272]], "relaxed_in": "r²SCAN", "starting_structure": "a calculated one from the Alexandria database"}, "values": {"log_moment_slope_with_log_volume": 1.68, "hydrostatic_bulk_modulus_GPa": 113}, "ground_state": {"method": "r²SCAN", "program": "dft", "energy_above_hull_meV_per_atom": 90, "magnetic_order": "antiferromagnetic", "kind_of_order_is_decided_in_this_method": false}, "notes_on_the_results": {"notes": ["With 2% less and more volume (steps of 0.02 in ln V), and the shape and atoms relaxed, in the same magnetic order, the pressure changes by +2.37 and −2.15 GPa, which is a bulk modulus of 113 GPa. Each 1% of volume changes a by 0.43% and c by 0.14%.", "The integral of the spin density's size, which is 0.13 μB per atom, changes by −3.22% when squeezed and by +3.51% when stretched, so d ln m/d ln V is 1.68.", "The remaining notes are on the crystal's structure and ground state.", "The magnetic order is undecided, since the lowest states are too close to rank with confidence."]}, "run_times": {"this_property": ["r²SCAN relaxation in a fixed cell, 5 runs (20 atoms, 256 k-points, spin-polarised): from 81 s (1 step) to 3.8 min (4 steps) on 16 vCPUs (Intel Xeon), summing to 13 min."]}}